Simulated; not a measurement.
{"formula": "LuNiSi3", "space_group": "Cmmm", "property": "relaxed structure and ground state", "method": {"name": "rev-vdW-DF2", "program": "VASP 6.6.1", "in_general": "The crystal is relaxed with density functional theory in VASP, a plane-wave PAW code, using rev-vdW-DF2, a nonlocal van der Waals functional, with spin. DFT starts from a learned potential's guess (PET-MAD or PET-OMat) where that lies near the starting structure, and from the starting structure too where the guess goes far. A few collinear magnetic orders are tried wherever a moment survives, and the relaxation keeps the starting symmetry unless such an order lowers it. All this is at 0 K, for perfectly ordered crystals, without zero-point energy, spin–orbit coupling or a Hubbard U. VASP gives the energies, forces and stresses, and our own optimiser moves the atoms and the cell, with the stress corrected for the finite cutoff."}, "structure": {"cell": {"a": 3.891, "b": 20.807, "c": 3.881}, "sites": [["Lu", "4i", 0, 0.1696, 0], ["Ni", "4j", 0, 0.3885, 0.5], ["Si", "4i", 0, 0.4435, 0], ["Si", "4j", 0, 0.0567, 0.5], ["Si", "4j", 0, 0.2818, 0.5]], "relaxed_in": "rev-vdW-DF2", "starting_structure": "a calculated one, made by putting other elements into a structure from the Materials Project or the Crystallography Open Database and relaxing it with the learned potential PET-OMat", "before_relaxation": {"space_group": "Cmmm", "cell": {"a": 3.9, "b": 20.85, "c": 3.896}, "sites": [["Lu", "4i", 0, 0.1686, 0], ["Ni", "4j", 0, 0.3879, 0.5], ["Si", "4i", 0, 0.4437, 0], ["Si", "4j", 0, 0.0565, 0.5], ["Si", "4j", 0, 0.2814, 0.5]]}}, "values": {"volume_Å3_per_atom": 15.71, "density_g_per_cm3": 6.72, "formation_energy_eV_per_atom": -0.656, "band_gap_eV": 0.0, "magnetic_order": "none"}, "notes_on_the_results": {"notes": ["Relaxed LuNiSi₃: space group Cmmm, 10 atoms in the primitive cell, 15.71 Å³ per atom, 6.72 g/cm³", "Neighbours: Lu has 10 Si (4 at 2.93, 2 at 3.04 and 4 at 3.05 Å) and 4 Ni at 3.00 Å. Ni has 5 Si (1 at 2.22 and 4 at 2.25 Å) and 4 Lu at 3.00 Å. Si1 has 2 Ni at 2.25 Å, 1 Si at 2.35 Å and 2 Lu at 3.05 Å [4 more Si at 2.75 Å]. Si2 has 2 Ni at 2.25 Å, 1 Si at 2.36 Å and 2 Lu at 3.05 Å [4 more Si at 2.75 Å]. Si3 has 1 Ni at 2.22 Å, 2 Si at 2.35 Å and 6 Lu (4 at 2.93 and 2 at 3.04 Å). The shortest Lu–Lu distance is 3.87 Å and Ni–Ni 3.88 Å.", "Formation energy: −0.656 eV per atom, from hcp Lu (space group P6_3/mmc), ferromagnetic fcc Ni (space group Fm-3m) and Si (space group Fd-3m).", "Magnetism: no moments. No lower state came from starting with parallel spins.", "Band gap (rev-vdW-DF2): none, so it is a metal. The density of states at the Fermi level, averaged over about 0.1 eV, is 0.22 per eV per atom."]}, "run_times": {"this_calculation": ["The learned potential PET-OMat, first guess at the structure, which DFT may not use (10 atoms): 8 s on 4 vCPUs (AMD EPYC).", "VASP, rev-vdW-DF2 single point, 5 runs (10 atoms): from 71 s (144 k-points, light settings) to 16 min (280 k-points) on 16 vCPUs, summing to 23 min.", "The learned potential PET-OMat, finite-difference Hessian to precondition DFT's relaxation, 2 runs (10 atoms): 8 s each on 4 vCPUs (Intel Xeon).", "VASP, rev-vdW-DF2 relaxation, 2 runs (10 atoms): 7.1 min (128 k-points, 4 steps) and 10 min (280 k-points, 5 steps) on 16 vCPUs (Intel Xeon).", "VASP, rev-vdW-DF2 single point with band energies (10 atoms, 280 k-points, bands at 150 k-points): 18 min on 16 vCPUs (AMD EPYC).", "Together these used 16 vCPU-hours."]}}